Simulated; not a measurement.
{"formula": "Ba6Mn5O15", "space_group": "R32", "property": "dielectric response", "method": {"name": "r²SCAN+U (U = 1.7 eV on Mn) finite displacements for the vibrations and the Born charges, by forces and Berry phases, and HSE06 perturbation theory for the electronic permittivity, at 0 K, in its magnetic order", "program": "dft", "known_error": "In our tests of this method on magnetic insulators in which HSE06 gave a value, most of them with a U, the electronic permittivity was typically 5% from the measured one (12 crystals, whose mean errors reached 10%), and the static one typically 7% (15, many measured at room temperature, whose mean errors reached 21%)."}, "notes": ["Perturbation theory here doesn't take r²SCAN with spin, so the electronic permittivity is HSE06's, on the same structure.", "The indices and the reflectance, at normal incidence, hold well below the gap and above the vibrations, and the polarisability is by Clausius and Mossotti's relation. A single permittivity is a mean over directions, and the single index and the reflectance follow from the mean electronic permittivity. The principal indices are listed lowest first, and the birefringence is their spread.", "Tensors have x along a and y in the plane of a and b, and a Born tensor is that of the atom at its site's listed position, with a row for each direction of the field. An element's sites are numbered in the structure's order.", "The listed frequencies are harmonic, at Γ and transverse, with each degenerate set given once. Stability away from Γ wasn't calculated.", "The static permittivity is for a cell that keeps its shape, so it leaves out any part from a piezoelectric strain.", "The remaining notes are on the crystal's structure and ground state.", "In our tests on oxides, the gap in r²SCAN with a U missed measured ones by 0.5 eV on average, and was about as often too wide as too narrow.", "r²SCAN+U can choose the wrong magnetic order, or give one to a crystal that really has none."], "structure": {"cell": {"a": 10.062, "c": 12.893}, "sites": [["Ba", "9d", 0.6467, 0, 0], ["Ba", "9e", 0.3325, 0, 0.5], ["Mn", "3a", 0, 0, 0], ["Mn", "6c", 0, 0, 0.2069], ["Mn", "6c", 0, 0, 0.4041], ["O", "9e", 0.8548, 0, 0.5], ["O", "18f", 0.007, 0.8532, 0.1257], ["O", "18f", 0.0072, 0.1516, 0.6861]], "relaxed_in": "r²SCAN+U (U = 1.7 eV on Mn)", "starting_structure": "a guess, made by putting other elements into another crystal's structure, and relaxing or resizing it with learned potentials"}, "values": {"static_permittivity": 16.7, "electronic_permittivity": 4.44, "ionic_permittivity": 12.3, "refractive_index": 2.11, "principal_refractive_indices": [2.009, 2.009, 2.287], "birefringence": 0.278, "reflectance_below_the_gap": 0.127, "electronic_polarisability_Å3_per_formula_unit": 48.0, "static_permittivity_tensor": [[14.9, 0, 0], [0, 14.9, 0], [0, 0, 20.3]], "electronic_permittivity_tensor": [[4.04, 0, 0], [0, 4.04, 0], [0, 0, 5.23]], "born_charges_e": [{"site": "Ba1", "mean": 2.97, "tensor": [[3.02, 0, 0], [0, 3.13, -0.15], [0, -0.19, 2.76]]}, {"site": "Ba2", "mean": 2.92, "tensor": [[3.13, 0, 0], [0, 3.25, 0.54], [0, 0.55, 2.39]]}, {"site": "Mn1", "mean": 2.07, "tensor": [[1.17, 0, 0], [0, 1.17, 0], [0, 0, 3.86]]}, {"site": "Mn2", "mean": 3.49, "tensor": [[2.67, 0.01, 0], [-0.01, 2.67, 0], [0, 0, 5.12]]}, {"site": "Mn3", "mean": 3.52, "tensor": [[2.3, 0.05, 0], [-0.05, 2.3, 0], [0, 0, 5.97]]}, {"site": "O1", "mean": -2.22, "tensor": [[-2.43, 0, 0], [0, -1.23, 0], [0, -0.06, -2.98]]}, {"site": "O2", "mean": -2.19, "tensor": [[-1.79, 0.57, 0.36], [0.57, -2.29, -0.63], [0.48, -0.83, -2.5]]}, {"site": "O3", "mean": -2.33, "tensor": [[-1.74, 0.57, 0.09], [0.51, -2.32, -0.17], [0.18, -0.33, -2.92]]}], "infrared_active_frequencies_cm-1": [70, 76, 81, 95, 101, 110, 112, 117, 118, 134, 147, 153, 167, 187, 194, 213, 223, 272, 277, 287, 315, 324, 350, 362, 376, 399, 406, 418, 434, 436, 455, 517, 532, 539, 576, 579, 601, 602, 652], "permittivity_that_each_adds": [0.25, 0.01, 0.27, 1.35, 0.66, 0.01, 0.01, 0.02, 1.22, 0.12, 0.33, 0.65, 2.81, 0.0, 0.0, 0.0, 0.9, 0.01, 0.0, 0.01, 1.1, 0.05, 0.0, 0.03, 0.0, 0.85, 0.03, 0.02, 0.01, 0.35, 0.01, 0.23, 0.02, 0.04, 0.0, 0.75, 0.07, 0.0, 0.05], "other_optical_frequencies_cm-1": [86, 124, 161, 236, 286, 402, 466, 476, 597, 648, 673], "highest_polar_longitudinal_frequency_cm-1": 692}, "ground_state": {"method": "r²SCAN+U", "program": "dft", "energy_above_hull_meV_per_atom": 1, "magnetic_order": "antiferromagnetic"}, "notes_on_the_results": {"notes": ["Of the 12.3 that the ions add to the mean permittivity, 2.81 comes from the vibration at 167 cm⁻¹ (kinetic energy 43% Mn, 29% O and 27% Ba), 1.35 from that at 95 cm⁻¹ (51% Ba, 29% Mn and 20% O) and 1.22 from that at 118 cm⁻¹ (81% Ba). The lowest vibration that adds 0.1 or more is at 70 cm⁻¹ (96% Ba), and adds 0.25. The polar vibrations' mean frequency, weighted by what each adds and taken over inverse squares, is 144 cm⁻¹.", "The lowest optical vibration's kinetic energy is 96% Ba, and the highest one's 95% O.", "For comparison, the crystal was relaxed again and calculated wholly in PBEsol, with a U of 3.9 eV on Mn. Its volume there is 2.1% smaller. Its gap on the k-mesh is then 1.56 eV. That gives a mean electronic permittivity of 5.18 and a static one of 18.3, with the lowest vibration at 67 cm⁻¹. That relaxation, and any run in PBEsol with phonons or Berry phases, count in this record's times, but not in its values."]}, "run_times": {"this_property": ["r²SCAN+U finite-difference Γ-point phonons with their ground state (52 atoms, 3×3×3 k-mesh, spin-polarised): 16 min on 16 vCPUs (AMD EPYC).", "r²SCAN+U single point with Berry-phase polarisation, 27 runs (52 atoms, 3×3×3 k-mesh, spin-polarised): 44 s to 3.9 min each on 16 vCPUs, summing to 49 min.", "HSE06 single point (52 atoms, 9 k-points, spin-polarised): 1.9 min on 16 vCPUs (Intel Xeon).", "HSE06 DFPT permittivity and Born charges with their ground state (52 atoms, 9 k-points, spin-polarised): 97 min on 32 vCPUs (Intel Xeon).", "PBEsol+U single point (52 atoms, 16 k-points, spin-polarised): 45 s on 4 vCPUs (Intel Xeon).", "PBEsol+U single point (52 atoms, 4×4×4 k-mesh, spin-polarised): 45 s on 16 vCPUs (Intel Xeon).", "PBEsol+U relaxation (52 atoms, 16 k-points, spin-polarised, 6 steps): 32 s on 16 vCPUs (Intel Xeon).", "PBEsol+U single point with band energies, 4 runs (52 atoms, 4×4×4 k-mesh, spin-polarised): from 23 s (bands at 6 k-points) to 1.9 min (bands at 31 k-points) on 16 vCPUs, summing to 4.2 min.", "PBEsol+U DFPT Γ-point phonons, permittivity and Born charges with their ground state (52 atoms, 3×3×3 k-mesh, further k-points of its own for the field's response, spin-polarised): 13 min on 16 vCPUs (Intel Xeon).", "Together these used 75 vCPU-hours."]}}